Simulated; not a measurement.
{"formula": "CaMg14CrO16", "space_group": "Pmmm", "property": "relaxed structure and formation energy", "method": {"name": "r²SCAN+U (U = 1 eV on Cr)", "program": "dft", "known_error": "On oxides and halides with a U in our tests, it missed measured formation enthalpies by 0.03 eV per atom and volumes by 1% on average. Its competing phases and elements may have used any of our builds. Put on one zero, their energies agreed within 0.13 meV per atom in nine of ten, but about one magnetic run in fifty ended in another state."}, "notes": ["A learned potential took the relaxation's first steps, and DFT finished it. No distortion of lower symmetry was looked for, except any that an order of spins or orbitals brings, so the crystal may be unstable against one.", "The hull is built from a list of measured and predicted phases of these elements, in the same method. Most of those were relaxed by a learned potential and then loosely by DFT, which in a few left the potential's cell as it was.", "The energies of the metals with a U, and of O₂, F₂ and Cl₂, each have a shift that is fitted to measured formation enthalpies.", "A label such as Mg1 counts that element's sites, in the structure's order.", "The formation energy is relative to fcc Ca, hcp Mg, Cr's fitted energy and O₂'s fitted energy.", "In our tests on oxides, the gap in r²SCAN with a U missed measured ones by 0.5 eV on average, and was about as often too wide as too narrow.", "r²SCAN+U can choose the wrong magnetic order, or give one to a crystal that really has none.", "With a U, an order of the d orbitals can distort a crystal far more than it really does."], "caution": "Some of these results are doubtful; see the notes after them.", "values": {"formation_energy_eV_per_atom": -2.927, "energy_above_hull_meV_per_atom": 74, "band_gap_eV": 0.77, "density_g_per_cm3": 3.68, "volume_Å3_per_atom": 9.71, "magnetic_order": "ferromagnetic", "kind_of_order_is_decided_in_this_method": false, "net_moment_μB_per_formula_unit": 4.0, "dimensions_of_bonding": 3, "is_polar": false, "nearest_neighbours_Å": {"Mg–O": 2.01, "Cr–O": 2.08, "Ca–O": 2.14}, "neighbours": {"Ca": "6 O (2 at 2.14, 2 at 2.22 and 2 at 2.27 Å) [CaO₆ octahedron]", "Mg1": "6 O (2 at 2.02, 2 at 2.14 and 2 at 2.15 Å) [MgO₆ octahedron]", "Mg2": "6 O (2 at 2.01, 2 at 2.05 and 2 at 2.14 Å) [MgO₆ octahedron]", "Mg3, Mg4, Mg5, Mg6 and Mg7": "6 O at 2.07 to 2.20 Å [MgO₆ octahedron, angles 86 to 95°]", "Cr": "6 O (2 at 2.08, 2 at 2.14 and 2 at 2.24 Å) [CrO₆ octahedron]", "O1": "2 Ca at 2.14 Å and 4 Mg (2 at 2.16 and 2 at 2.20 Å)", "O2, O3 and O9": "6 Mg at 2.07 to 2.15 Å", "O4": "4 Mg (2 at 2.10 and 2 at 2.17 Å) and 2 Cr at 2.14 Å", "O5 and O7": "5 Mg at 2.01 to 2.16 Å and 1 Ca at 2.22 to 2.27 Å", "O6": "1 Cr at 2.08 Å and 5 Mg (4 at 2.14 and 1 at 2.15 Å)", "O8": "5 Mg (1 at 2.05, 2 at 2.08 and 2 at 2.14 Å) and 1 Cr at 2.24 Å"}, "shortest_distances_of_other_pairs_Å": {"Mg–Mg": 2.96, "Mg–Cr": 2.98, "Ca–Mg": 3.04}, "lowest_mixture_of_other_formulas": [{"formula": "MgO", "space_group": "Fm-3m", "share_of_atoms": 0.875, "formation_energy_eV_per_atom": -3.047, "structure_is_from": "the Materials Project"}, {"formula": "CaCr2O4", "space_group": "Pnma", "share_of_atoms": 0.073, "formation_energy_eV_per_atom": -2.708, "structure_is_from": "the Materials Project"}, {"formula": "CaO", "space_group": "Fm-3m", "share_of_atoms": 0.042, "formation_energy_eV_per_atom": -3.293, "structure_is_from": "the Materials Project"}, {"formula": "Cr", "share_of_atoms": 0.01}], "energy_above_that_mixture_meV_per_atom": 74}, "structure": {"cell": {"a": 4.281, "b": 8.461, "c": 8.582}, "sites": [["Ca", "1a", 0, 0, 0], ["Mg", "1c", 0, 0, 0.5], ["Mg", "1e", 0, 0.5, 0], ["Mg", "2o", 0.5, 0.2557, 0], ["Mg", "2p", 0.5, 0.2513, 0.5], ["Mg", "2s", 0.5, 0, 0.2561], ["Mg", "2t", 0.5, 0.5, 0.2474], ["Mg", "4u", 0, 0.2545, 0.251], ["Cr", "1g", 0, 0.5, 0.5], ["O", "1b", 0.5, 0, 0], ["O", "1d", 0.5, 0, 0.5], ["O", "1f", 0.5, 0.5, 0], ["O", "1h", 0.5, 0.5, 0.5], ["O", "2m", 0, 0.2619, 0], ["O", "2n", 0, 0.2541, 0.5], ["O", "2q", 0, 0, 0.2645], ["O", "2r", 0, 0.5, 0.2392], ["O", "4v", 0.5, 0.2501, 0.2509]], "relaxed_in": "r²SCAN+U (U = 1 eV on Cr)", "before_relaxation": {"source": "a calculated one from the Materials Project", "space_group": "P4/mmm", "cell": {"a": 8.66, "c": 4.295}, "sites": [["Ca", "1a", 0, 0, 0], ["Mg", "2f", 0, 0.5, 0], ["Mg", "4j", 0.2526, 0.2526, 0], ["Mg", "4m", 0.2561, 0, 0.5], ["Mg", "4o", 0.2471, 0.5, 0.5], ["Cr", "1c", 0.5, 0.5, 0], ["O", "1b", 0, 0, 0.5], ["O", "1d", 0.5, 0.5, 0.5], ["O", "2e", 0, 0.5, 0.5], ["O", "4k", 0.2508, 0.2508, 0.5], ["O", "4l", 0.2626, 0, 0], ["O", "4n", 0.2436, 0.5, 0]]}}, "notes_on_the_results": {"notes": ["The crystal's relaxation began in space group P4/mmm with 32 atoms in the primitive cell, and didn't keep that symmetry.", "Through its 6 O, Ca shares edges with 12 Mg, and corners with 2 Ca (Ca–O–Ca 180°) and 4 Mg. Through its 6 O, each Mg shares edges with 0 to 2 Ca, 10 to 12 Mg and 0 to 2 Cr, and corners with 0 to 2 Ca, 2 to 6 Mg (Mg–O–Mg 174 to 180°) and 0 to 2 Cr. Through its 6 O, Cr shares edges with 12 Mg, and corners with 4 Mg and 2 Cr (Cr–O–Cr 180°).", "No other structure of this formula was found to lie lower.", "The lowest calculated mixture of competing phases rests on the fitted energy of Cr, with which that metal's compounds are usually off by 0.1 eV for each of its atoms, and seldom by over 0.3. Alloys and other metal-rich compounds of Cr are left out in r²SCAN+U, and one of them might lower the mixture.", "The magnetic order is undecided, since the lowest states are too close to rank with confidence.", "The gap depends on the order: in r²SCAN+U and on the same k-points, another state, with opposed spins and no net moment, has a gap that is 0.07 eV wider.", "Occupations of the d shells' natural orbitals, out of 1 for each spin, with U = 1 eV on Cr: Cr, majority 1.00 × 3, 0.97, 0.25 and minority 0.16, 0.12, 0.06 × 2, 0.05.", "The electrons with a U may settle in several states, and this is the lowest that a search found in this cell. The orbitals with a U have less symmetry than the starting structure, and the atoms were free to follow.", "Whether the band gap is direct is left open, since the calculated cell is nearly 16 copies of a smaller one, whose bands it folds together."]}, "run_times": {"relaxation_and_ground_state": ["The learned potential PET-OMat, first guess at the structure, which DFT may not use (32 atoms): 12 s on 4 vCPUs (Intel Xeon).", "r²SCAN+U single point, 7 runs (32 atoms, spin-polarised): from 28 s (24 k-points, light settings) to 51 s (32 k-points) on 4 vCPUs (Intel Xeon), summing to 4.7 min.", "r²SCAN+U single point, 12 runs (spin-polarised): from 7 s (32 atoms, 54 k-points, light settings) to 72 s (64 atoms, 80 k-points) on 16 vCPUs, summing to 5.4 min.", "r²SCAN+U search for the lowest filling of the orbitals, 3 runs (32 atoms, 8 k-points, spin-polarised, light settings): 33 s to 4.1 min each on 4 vCPUs (Intel Xeon), summing to 5.3 min.", "r²SCAN+U relaxation, 5 runs (32 atoms, spin-polarised): from 19 s (160 k-points, 2 steps) to 51 s (72 k-points, 7 steps) on 16 vCPUs, summing to 2.8 min.", "r²SCAN+U single point with band energies, 3 runs (32 atoms, 160 k-points, spin-polarised): from 39 s (bands at 10 k-points) to 1.7 min (bands at 112 k-points) on 16 vCPUs (Intel Xeon), summing to 3.1 min.", "Together these used 3.7 vCPU-hours."]}}